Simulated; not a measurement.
{"formula": "CaScPu2O8", "space_group": "P2", "property": "relaxed structure and formation energy", "method": {"name": "r²SCAN+U (U = 1 eV on Pu)", "program": "dft", "known_error": "On 18 oxides and halides of Np and Pu in our tests, each left out of the fit of its elements' energies, it missed measured formation enthalpies by 0.04 eV per atom on average, but, partly against estimated enthalpies, it put some halides 0.05 to 0.27 too low."}, "notes": ["A learned potential took the relaxation's first steps, and DFT finished it. No distortion of lower symmetry was looked for, except any that an order of spins or orbitals brings, so the crystal may be unstable against one.", "The values with spin–orbit coupling rest on a further run, with no atom moved and the spins started along c. All the others leave it out.", "The hull is built from a list of measured and predicted phases of these elements, in the same method. Most of those were relaxed by a learned potential and then loosely by DFT, which in a few left the potential's cell as it was.", "The energies of the metals with a U, and of O₂, F₂ and Cl₂, each have a shift that is fitted to measured formation enthalpies.", "The density takes Pu's mass number as 244.", "A label such as Pu1 counts that element's sites, in the structure's order.", "The formation energy is relative to fcc Ca, hcp Sc (ferromagnetic in r²SCAN, unlike the real metal; the moments lower that metal by about 40 meV per Sc atom), Pu's fitted energy and O₂'s fitted energy.", "Our list of phases has no other structure of this formula, so none was compared.", "The moments on plutonium are the spins alone, without the orbital moment, which opposes the spin and is usually as large or larger. The real moments on plutonium, and their order, may be quite different, or they may vanish.", "Plutonium has no stable isotope, so this crystal is radioactive.", "The formation energy isn't corrected for spin–orbit coupling.", "In our tests on NpO₂ and PuO₂, the gap in r²SCAN+U was 0.9 to 1.4 eV too narrow (against the measured gaps in McCleskey et al., J. Appl. Phys. 113, 013515, 2013).", "r²SCAN+U can choose the wrong magnetic order, or give one to a crystal that really has none.", "With a U, an order of the f orbitals can distort a crystal far more than it really does."], "caution": "Some of these results are doubtful; see the notes after them.", "values": {"formation_energy_eV_per_atom": -3.124, "energy_above_hull_meV_per_atom": 106, "band_gap_eV": 0.75, "gap_is_direct": false, "least_direct_gap_eV": 1.02, "density_g_per_cm3": 7.07, "volume_Å3_per_atom": 13.72, "magnetic_order": "ferromagnetic", "kind_of_order_is_decided_in_this_method": false, "net_moment_μB_per_formula_unit": 5.0, "band_gap_with_spin_orbit_eV": 0.68, "dimensions_of_bonding": 3, "is_polar": true, "nearest_neighbours_Å": {"Pu–O": 1.97, "Sc–O": 2.12, "Ca–O": 2.26}, "neighbours": {"Ca": "6 O (2 at 2.26 and 4 at 2.33 Å) [CaO₆ octahedron, angles 72 to 107°]", "Sc": "6 O (2 at 2.12, 2 at 2.13 and 2 at 2.15 Å) [ScO₆ octahedron, angles 81 to 99°]", "Pu1": "6 O (2 at 1.97, 2 at 2.11 and 2 at 2.17 Å) [PuO₆ octahedron, uneven bonds, angles 73 to 104°]", "Pu2": "6 O (2 at 1.99, 2 at 2.22 and 2 at 2.25 Å) [PuO₆ octahedron, uneven bonds, angles 69 to 108°]", "O1 and O2": "1 Pu at 1.97 to 1.99 Å, 1 Sc at 2.12 to 2.15 Å and 1 Ca at 2.33 Å", "O3": "1 Sc at 2.13 Å and 2 Pu at 2.17 and 2.25 Å", "O4": "2 Pu at 2.11 and 2.22 Å and 1 Ca at 2.26 Å"}, "shortest_distances_of_other_pairs_Å": {"Pu–Pu": 3.45, "Ca–Sc": 3.49, "Sc–Pu": 3.78, "Ca–Pu": 3.8}, "lowest_mixture_of_other_formulas": [{"formula": "CaPu3O8", "space_group": "P2/m", "share_of_atoms": 0.5, "formation_energy_eV_per_atom": -3.322, "structure_is_by_analogy": true}, {"formula": "Ca2Pu2O7", "space_group": "P-1", "share_of_atoms": 0.229, "formation_energy_eV_per_atom": -3.259, "structure_is_by_analogy": true}, {"formula": "Sc2O3", "space_group": "Ia-3", "share_of_atoms": 0.208, "formation_energy_eV_per_atom": -3.946, "structure_is_from": "the Materials Project"}, {"formula": "O2", "share_of_atoms": 0.062}], "energy_above_that_mixture_meV_per_atom": 106}, "structure": {"cell": {"a": 4.819, "b": 6.983, "c": 4.897, "beta": 92.3}, "sites": [["Ca", "1a", 0, 0, 0], ["Sc", "1a", 0, 0.5, 0], ["Pu", "1d", 0.5, 0.253, 0.5], ["Pu", "1d", 0.5, 0.7465, 0.5], ["O", "2e", 0.1977, 0.7313, 0.2106], ["O", "2e", 0.2032, 0.2667, 0.2136], ["O", "2e", 0.3101, 0.4925, 0.7032], ["O", "2e", 0.3282, 0.0089, 0.6845]], "relaxed_in": "r²SCAN+U (U = 1 eV on Pu)", "before_relaxation": {"source": "a calculated one from the Alexandria database", "space_group": "Cmmm", "cell": {"a": 6.833, "b": 7.101, "c": 6.935}, "sites": [["Ca", "2a", 0, 0, 0], ["Sc", "2d", 0, 0, 0.5], ["Pu", "4l", 0, 0.5, 0.2538], ["O", "4i", 0, 0.3237, 0], ["O", "4j", 0, 0.3055, 0.5], ["O", "8o", 0.2068, 0, 0.2684]]}}, "notes_on_the_results": {"notes": ["The crystal's structure is within 0.1 Å of space group Cmm2.", "The crystal's relaxation began in space group Cmmm with 12 atoms in the primitive cell, and didn't keep that symmetry.", "Through its 6 O, Ca shares edges with 2 Sc, and corners with 8 Pu. Through its 6 O, Sc shares edges with 2 Ca, and corners with 8 Pu. Through its 6 O, each Pu shares edges with 2 Pu, and corners with 4 Ca and 4 Sc.", "The magnetic order is undecided, since an order that lay near or below parallel spins in rougher runs has no final run on this structure.", "Occupations of the f shells' natural orbitals, out of 1 for each spin, with U = 1 eV on Pu: Pu1, majority 0.99, 0.98, 0.53, 0.44, 0.33, 0.23, 0.19 and minority 0.32, 0.25, 0.20, 0.13, 0.12, 0.08, 0.01; Pu2, majority 0.99, 0.98, 0.96, 0.50, 0.24, 0.23, 0.11 and minority 0.26, 0.18, 0.14, 0.09, 0.05 × 2, 0.01. These 5f orbitals are found without spin–orbit coupling, which would mix them, so the real states are combinations of them.", "The electrons with a U may settle in several states, and this is the lowest that a search found in this cell. The orbitals with a U have less symmetry than the starting structure, and the atoms were free to follow.", "The band gap is indirect, from the zone-boundary point k = (0.5, 0, −0.5) to the zone-boundary point k = (0.5, 0.5, 0). Both edges of the gap belong to the majority spin. The least direct gap within one spin lies at the zone-boundary point k = (0.5, 0, −0.5). Here k is in the reciprocal axes of the conventional cell."]}, "run_times": {"relaxation_and_ground_state": ["The learned potential PET-OMat, first guess at the structure, which DFT may not use (12 atoms): 8 s on 4 vCPUs (Intel Xeon).", "r²SCAN+U single point, 19 runs: from 21 s (12 atoms, 72 k-points, spin-polarised) to 1.8 min (12 atoms, 256 k-points, spin-polarised) on 4 vCPUs (Intel Xeon), summing to 23 min.", "r²SCAN+U single point, 33 runs (spin-polarised): from 19 s (24 atoms, 54 k-points, light settings) to 2.8 min (24 atoms, 96 k-points, light settings) on 16 vCPUs (Intel Xeon), summing to 35 min.", "r²SCAN+U search for the lowest filling of the orbitals, 3 runs (spin-polarised, light settings): from 76 s (24 atoms, 12 k-points) to 1.8 min (12 atoms, 3×3×3 k-mesh) on 4 vCPUs (Intel Xeon), summing to 4.5 min.", "r²SCAN+U relaxation, 13 runs (spin-polarised): from 86 s (12 atoms, 108 k-points, 8 steps) to 17 min (24 atoms, 60 k-points, 16 steps) on 16 vCPUs (Intel Xeon), summing to 64 min.", "r²SCAN+U single point with band energies, 2 runs (12 atoms, 240 k-points, spin-polarised): 57 s (bands at 25 k-points) and 94 s (bands at 224 k-points) on 16 vCPUs (Intel Xeon).", "r²SCAN+U single point with band energies (12 atoms, 72 k-points, bands at 18 k-points, spin-polarised): 2.0 min on 4 vCPUs (Intel Xeon).", "r²SCAN+U+SOC single point with band energies (12 atoms, 72 k-points, bands at 18 k-points): 2.9 min on 16 vCPUs (Intel Xeon).", "Together these used 30 vCPU-hours."]}}